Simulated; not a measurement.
{"formula": "Na2YBiS4", "space_group": "P2/m", "property": "effective masses", "method": {"name": "r²SCAN without spin–orbit coupling or phonons, as the bare bands' conductivity masses, averaged over each edge's carriers at 300 K", "program": "The DFT code and BoltzTraP2 26.3.1", "known_error": "Without spin–orbit coupling, masses in compounds of Tl, Pb, Bi, Po or At can be far off, and in our tests on two lead chalcogenides were about four times the measured ones or more."}, "notes": ["A carrier's mass is the harmonic mean over directions.", "The distance to the next band is the least at one k-point, among the states within 0.1 eV of the edge.", "Spin–orbit coupling on its heavy atoms can change the masses markedly.", "Coordinates of k are in the reciprocal axes of the conventional cell.", "The remaining notes are on the crystal's structure and ground state.", "Without spin–orbit coupling, the gap in r²SCAN of a compound of Pb, Bi or Po can be far wider than the real one, as it is in PbTe and Bi₂Te₃.", "With spin–orbit coupling a gap in r²SCAN is usually too narrow, so it needn't be nearer the real one than the gap without."], "values": {"electron_mass_mₑ": 0.44, "electron_masses_by_direction_mₑ": {"along b": 0.23, "at 2° from a": 0.47, "at 2° from the normal to the ab plane": 3.3}, "electron_density_of_states_mass_mₑ": 0.78, "effective_density_of_conduction_states_at_300_K_per_cm3": 1.7e+19, "conduction_bottom_at": "zone-boundary point k = (0, 0, 0.5)", "distance_to_the_next_conduction_band_eV": 0.27, "hole_mass_mₑ": 0.68, "hole_masses_by_direction_mₑ": {"at 6° from a": 0.31, "along b": 1.6, "at 6° from the normal to the ab plane": 1.7}, "hole_density_of_states_mass_mₑ": 0.97, "effective_density_of_valence_states_at_300_K_per_cm3": 2.4e+19, "valence_top_at": "zone-boundary point k = (0, 0.5, 0)", "distance_to_the_next_valence_band_eV": 0.64}, "structure": {"cell": {"a": 6.982, "b": 4.008, "c": 7.053, "beta": 109.15}, "sites": [["Na", "1a", 0, 0, 0], ["Na", "1e", 0.5, 0.5, 0], ["Y", "1f", 0, 0.5, 0.5], ["Bi", "1g", 0.5, 0, 0.5], ["S", "2m", 0.2375, 0, 0.7299], ["S", "2n", 0.2476, 0.5, 0.2646]], "relaxed_in": "r²SCAN", "starting_structure": "a calculated one from the Alexandria database"}, "ground_state": {"method": "r²SCAN", "program": "dft", "energy_above_hull_meV_per_atom": 1, "magnetic_order": "none"}, "run_times": {"this_property": ["r²SCAN single point with band energies, 2 runs (8 atoms, 54 k-points): 7 s (bands at 15 k-points) and 12 s (bands at 78 k-points) on 4 vCPUs (Intel Xeon).", "r²SCAN single point with band energies, 4 runs (8 atoms, 54 k-points): from 5 s (bands at 282 k-points) to 7 s (bands at 320 k-points) on 16 vCPUs (AMD EPYC), summing to 25 s.", "BoltzTraP2, band interpolation and Boltzmann transport (8 atoms, 3 bands, 590 irreducible k-points): 24 s on 4 vCPUs (Intel Xeon).", "Together these used 9.5 vCPU-minutes."]}}